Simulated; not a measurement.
{"formula": "Sn", "space_group": "Fd-3m", "property": "the optical frequencies, with the atoms that move in each", "method": {"name": "lattice dynamics at Γ, starting from the crystal as relaxed in RPBE", "program": "our DFT code", "run_in": "RPBE", "as_run": ["Our DFT code calculated the vibrations at Γ by perturbation theory in RPBE, for the relaxed crystal."], "in_general": "The harmonic frequencies at the zone centre of the primitive cell are calculated in the ground state's own method and magnetic order, for a metal or an insulator. They leave out the longitudinal shift, anharmonicity and the rest of the zone, so they can't show that a crystal is stable. Against 15 or more crystals' measurements, r²SCAN's and HSE06's highest frequency was typically 2 or 3% off, more if soft. Our DFT code gives the force constants, or VASP the forces on displaced atoms, from which our own scripts take them. The scripts impose the crystal's symmetry and the acoustic sum rule, and find the modes."}, "notes": ["Our DFT code calculated the vibrations at Γ by perturbation theory in RPBE, for the relaxed crystal."], "structure": {"origin_choice": 2, "cell": {"a": 6.732}, "sites": [["Sn", "8a", 0.125, 0.125, 0.125]], "relaxed_in": "RPBE", "starting_structure": "a measured one from the Crystallography Open Database"}, "values": {"lowest_optical_vibration_at_Γ_in_cm⁻¹": 167, "highest_vibration_at_Γ_without_the_longitudinal_shift_in_cm⁻¹": 167}, "notes_on_the_results": {"notes": ["Optical vibrations at Γ in cm⁻¹: 167 (×3).", "The root mean square of all the frequencies at Γ, with the three acoustic ones as zero, is 118 cm⁻¹."]}, "run_times": {"this_calculation": ["Our DFT code, RPBE DFPT Γ-point phonons with their ground state (2 atoms, 14×14×14 k-mesh): 16 s on 4 vCPUs (Intel Xeon)."]}}